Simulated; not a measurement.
{"formula": "Mg3Sb2", "space_group": "R-3c", "property": "band gap under pressure", "method": {"name": "r²SCAN+rVV10, from cells of slightly less and more volume with the shape and atoms relaxed, at 0 K", "program": "dft", "known_error": "In our tests of r²SCAN on nine mostly stiff crystals without moments, the gap's dE/d ln V was on average 1.0 eV from the measured one and its dE/dP 7 meV per GPa, though a soft crystal's error per GPa can be many times that."}, "notes": ["The slopes leave out spin–orbit coupling, which can change them."], "caution": "The crystal's structure or ground state is in some doubt; see the notes after the results.", "structure": {"cell": {"a": 7.346, "c": 17.445}, "sites": [["Mg", "18e", 0.2639, 0, 0.25], ["Sb", "12c", 0, 0, 0.1236]], "relaxed_in": "r²SCAN+rVV10", "starting_structure": "a calculated one from the Alexandria database"}, "values": {"gap_slope_with_pressure_meV_per_GPa": -121, "gap_slope_with_log_volume_eV": 4.5, "least_direct_gap_slope_with_log_volume_eV": 4.5, "hydrostatic_bulk_modulus_GPa": 37.0}, "measured": ["Measured on Mg3Sb2 (trigonal CaAl2Si2-type, P-3m1): bulk modulus 38 GPa (300 K, equation of state fit to powder XRD).", "Measured on Mg3Sb2 (P-3m1): bulk modulus 36.4 GPa (resonant ultrasound spectroscopy)."], "ground_state": {"method": "r²SCAN+rVV10", "program": "dft", "energy_above_hull_meV_per_atom": 52, "band_gap_eV": 0.29, "band_gap_with_spin_orbit_eV": 0.21, "magnetic_order": "none"}, "notes_on_the_results": {"notes": ["With 1% less and more volume (steps of 0.01 in ln V), and the shape and atoms relaxed, the pressure changes by +0.38 and −0.36 GPa, which is a bulk modulus of 37.0 GPa. Each 1% of volume changes a by 0.20% and c by 0.60%.", "The r²SCAN+rVV10 gap changes by −45 meV when squeezed and by +45 meV when stretched, so dE/d ln V is 4.50 eV and dE/dP is −121.4 meV per GPa.", "The gap stays direct, so the least direct gap has nearly the same slope.", "The remaining notes are on the crystal's structure and ground state.", "The crystal lies 52 meV per atom above another structure of this formula, one from the Materials Project in space group Ia-3.", "Another structure of this formula, a measured one (COD 1539534) in space group P-3m1, lies 45 meV per atom below the crystal.", "In r²SCAN+rVV10, a gap as narrow as this crystal's is often half the real one, or less."]}, "run_times": {"this_property": ["r²SCAN+rVV10 relaxation in a fixed cell, 5 runs (10 atoms, 175 k-points): from 7 s (3 steps) to 9 s (4 steps) on 16 vCPUs (Intel Xeon), summing to 41 s.", "r²SCAN+rVV10 single point with band energies, 3 runs (10 atoms, 108 k-points, bands at 60 k-points): 7 to 11 s each on 16 vCPUs (Intel Xeon), summing to 25 s.", "Together these used 18 vCPU-minutes."]}}